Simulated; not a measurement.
{"formula": "CrSnSe3", "space_group": "P2_1/m", "property": "phonon spectrum", "method": {"name": "harmonic phonons by finite displacements in r²SCAN+rVV10", "program": "The DFT code for the forces and phonopy 4.13 for the interpolation, with our own scripts for the force constants and sums", "known_error": "In our tests on crystals that r²SCAN makes magnetic metals, the highest optical frequency at Γ, without any longitudinal shift, was typically 4% from the measured one and at worst 19% (12 crystals), but it gave a stable ferromagnet (hcp Co) a large imaginary mode in two programs."}, "notes": ["The force constants are from frozen waves at 8 distinct wavevectors, on a superlattice that is at least 7 Å across. The softest waves were calculated again with more k-points.", "The electrons are smeared by 0.15 eV, which weakens any anomaly that comes from the Fermi surface.", "The sums over the modes are given whether or not the crystal survives to each temperature, and leave out anharmonicity, thermal expansion, the electrons' part and the spins' part.", "The k-points can move a metal's low modes far: in our tests a denser mesh raised one by half in one metal, and made a large imaginary one real in another.", "An instability that the Fermi surface causes between the calculated wavevectors could be missed, as could a weak one to a uniform strain.", "The Debye temperature is that of a Debye spectrum with the same mean frequency, and can lie far from the usual one, which rests on the sound waves.", "The dispersion's lines are in the reciprocal axes of the conventional cell, and run from Γ up to the wave that doubles the primitive cell. A point with * is interpolated, which is least sure for the lowest branches, and can make a real mode imaginary. On a superlattice under 10 Å across, a low mode with * can be off by half or more, as one was in our test of HfVGe.", "Wavevectors q are in the reciprocal axes of the conventional cell.", "The values leave out spin–orbit coupling.", "The remaining notes are on the crystal's structure and ground state.", "Without a U, r²SCAN+rVV10 can turn an insulating sulfide or selenide with moments into a metal, as r²SCAN did GaV₄S₈ in our tests, though most such metals had no gap in HSE06 either.", "r²SCAN+rVV10 can give a metal moments that are too large, or that the real one lacks, and can choose the wrong order."], "caution": "Some of these results are doubtful; see the notes after them.", "structure": {"cell": {"a": 6.701, "b": 3.796, "c": 9.208, "beta": 89.25}, "sites": [["Cr", "2e", 0.0767, 0.25, 0.3313], ["Sn", "2e", 0.4257, 0.25, 0.7038], ["Se", "2e", 0.0627, 0.25, 0.8197], ["Se", "2e", 0.3756, 0.25, 0.1579], ["Se", "2e", 0.7732, 0.25, 0.5095]], "relaxed_in": "r²SCAN+rVV10", "starting_structure": "a calculated one from the Alexandria database"}, "values": {"has_imaginary_modes": false, "highest_frequency_cm-1": 265, "optical_frequencies_at_gamma_cm-1": [43, 55, 70, 73, 84, 88, 94, 107, 120, 128, 131, 143, 151, 157, 161, 173, 174, 184, 184, 206, 209, 225, 233, 235, 252, 260, 263], "frequencies_at_zone_boundary_cm-1": {"q = (0, 0, 1/2)": [15, 19, 34, 41, 52, 70, 74, 82, 85, 85, 109, 115, 129, 130, 146, 150, 158, 161, 171, 175, 184, 184, 207, 208, 225, 233, 234, 255, 258, 265], "q = (1/2, 0, 1/2)": [43, 48, 50, 54, 64, 65, 73, 82, 86, 96, 103, 119, 124, 132, 145, 149, 156, 167, 171, 176, 176, 183, 205, 218, 223, 235, 239, 248, 253, 257], "q = (1/2, 0, 0)": [46, 48, 50, 54, 62, 69, 78, 83, 86, 95, 100, 114, 125, 131, 146, 151, 157, 167, 172, 174, 176, 183, 206, 219, 223, 235, 235, 249, 253, 258], "q = (1/2, 1/2, 0)": [63, 63, 72, 72, 82, 82, 104, 104, 118, 118, 128, 128, 138, 138, 149, 149, 157, 157, 178, 178, 192, 192, 194, 194, 222, 222, 238, 238, 256, 256], "q = (0, 1/2, 1/2)": [64, 64, 82, 82, 91, 91, 102, 102, 121, 121, 129, 129, 137, 137, 146, 146, 158, 158, 166, 166, 194, 194, 201, 201, 222, 222, 238, 238, 249, 249], "q = (1/2, 1/2, 1/2)": [64, 64, 72, 72, 81, 81, 103, 103, 118, 118, 128, 128, 137, 137, 149, 149, 157, 157, 177, 177, 191, 191, 194, 194, 222, 222, 237, 237, 258, 258], "q = (0, 1/2, 0)": [64, 64, 82, 82, 90, 90, 100, 100, 120, 120, 129, 129, 138, 138, 145, 145, 158, 158, 166, 166, 193, 193, 201, 201, 222, 222, 239, 239, 249, 249]}, "dispersion_cm-1": {"(ζ, 0, 0)": {"ζ = 0": [0, 0, 0, 43, 55, 70, 73, 84, 88, 94, 107, 120, 128, 131, 143, 151, 157, 161, 173, 174, 184, 184, 206, 209, 225, 233, 235, 252, 260, 263], "ζ = 1/4*": [24, 29, 45, 54, 65, 68, 70, 83, 83, 88, 109, 119, 126, 131, 144, 149, 157, 164, 173, 174, 180, 183, 207, 213, 224, 234, 235, 252, 255, 261], "ζ = 1/2": [46, 48, 50, 54, 62, 69, 78, 83, 86, 95, 100, 114, 125, 131, 146, 151, 157, 167, 172, 174, 176, 183, 206, 219, 223, 235, 235, 249, 253, 258]}, "(0, ζ, 0)": {"ζ = 0": [0, 0, 0, 43, 55, 70, 73, 84, 88, 94, 107, 120, 128, 131, 143, 151, 157, 161, 173, 174, 184, 184, 206, 209, 225, 233, 235, 252, 260, 263], "ζ = 1/4*": [41, 47, 57, 77, 81, 86, 86, 90, 102, 106, 123, 125, 132, 136, 143, 148, 155, 156, 171, 173, 188, 191, 199, 204, 228, 233, 242, 243, 246, 253], "ζ = 1/2": [64, 64, 82, 82, 90, 90, 100, 100, 120, 120, 129, 129, 138, 138, 145, 145, 158, 158, 166, 166, 193, 193, 201, 201, 222, 222, 239, 239, 249, 249]}, "(0, 0, ζ)": {"ζ = 0": [0, 0, 0, 43, 55, 70, 73, 84, 88, 94, 107, 120, 128, 131, 143, 151, 157, 161, 173, 174, 184, 184, 206, 209, 225, 233, 235, 252, 260, 263], "ζ = 1/4*": [10, 13, 23, 42, 54, 70, 73, 83, 86, 90, 108, 117, 128, 130, 145, 150, 158, 161, 172, 175, 184, 184, 206, 209, 225, 233, 234, 253, 259, 264], "ζ = 1/2": [15, 19, 34, 41, 52, 70, 74, 82, 85, 85, 109, 115, 129, 130, 146, 150, 158, 161, 171, 175, 184, 184, 207, 208, 225, 233, 234, 255, 258, 265]}}, "density_of_states": {"bin_width_cm-1": 20, "percent_of_modes": [0, 2, 6, 10, 11, 7, 11, 12, 9, 9, 4, 11, 9, 0]}, "mean_frequency_cm-1": 149, "mean_frequency_by_element_cm-1": {"Cr": 212, "Sn": 113, "Se": 139}, "debye_temperature_of_the_mean_frequency_K": 285, "widest_gap_cm-1": 0, "zero_point_energy_meV_per_atom": 27.6, "vibrational_free_energy_meV_per_atom": {"50 K": 27, "100 K": 22, "200 K": 1, "298 K": -32, "600 K": -176, "1000 K": -427}, "vibrational_entropy_J_per_K_mol_atoms": {"50 K": 4.5, "100 K": 13.4, "200 K": 27.4, "298 K": 36.6, "600 K": 53.6, "1000 K": 66.3}, "isochoric_heat_capacity_J_per_K_mol_atoms": {"50 K": 8.5, "100 K": 17.1, "200 K": 22.4, "298 K": 23.7, "600 K": 24.6, "1000 K": 24.8}, "isochoric_specific_heat_at_298_K_J_per_g_K": 0.291, "mean_on_site_force_constant_N_per_m": {"Cr": 148, "Sn": 116, "Se": 102}, "rms_displacement_along_one_axis_at_298_K_Å": {"Cr": 0.088, "Sn": 0.108, "Se": 0.098}, "rms_displacement_along_one_axis_at_0_K_Å": {"Cr": 0.043, "Sn": 0.041, "Se": 0.043}, "rms_displacement_by_axis_at_298_K_Å": {"Cr": {"a": 0.081, "b": 0.083, "c": 0.098}, "Sn": {"a": 0.097, "b": 0.106, "c": 0.121}, "Se": {"a": 0.096, "b": 0.096, "c": 0.101}}}, "ground_state": {"method": "r²SCAN+rVV10", "program": "dft", "energy_above_hull_meV_per_atom": 39, "magnetic_order": "antiferromagnetic"}, "notes_on_the_results": {"notes": ["The zone's boundary is listed only where a wave doubles the cell. The softest mode there has 58% of its kinetic energy on Se, 29% on Sn and 13% on Cr, and moves the atoms mostly along b.", "The spectrum has no gap wider than 6 cm⁻¹.", "The displacements are rough, since they rest on long waves that slide layers, chains or molecules past one another.", "It's calculated as a metal, without LO–TO splitting, so if the real crystal has a gap, the top of each band of modes may be too low.", "The forces are those of its calculated antiferromagnetic order at 0 K."]}, "run_times": {"this_property": ["r²SCAN+rVV10 single point, 94 runs (spin-polarised): from 26 s (10 atoms, 288 k-points) to 7.1 min (20 atoms, 144 k-points) on 16 vCPUs, summing to 2.8 h.", "phonopy, phonon spectrum and thermal properties from given force constants (10 atoms): 2 s on 4 vCPUs (Intel Xeon).", "phonopy, phonon density of states from given force constants (10 atoms): 1 s on 4 vCPUs (Intel Xeon).", "phonopy, phonon dispersion from given force constants (10 atoms): 1 s on 4 vCPUs (Intel Xeon).", "Together these used 45 vCPU-hours."]}}